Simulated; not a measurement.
{"formula": "LiFeGe2O6", "space_group": "C2/c", "property": "lattice thermal conductivity", "of": {"temperature_K": 300}, "method": {"name": "the phonons' Boltzmann equation with three-phonon, four-phonon and isotope scattering but none by spins, and wave-like tunnelling between branches, on forces from r²SCAN+U", "program": "The DFT code, phono3py 4.13 and FourPhonon 1.3, with our own scripts for the force constants", "known_error": "In our test of r²SCAN near 300 K on 44 crystals that are bonded in three dimensions, it lay typically 13% above single crystals' measured values and 50% above polycrystals', and one in ten was off by a factor of 2. None of those was a metal or a magnet, or held hydrogen."}, "notes": ["The crystal is taken as perfectly ordered, and any mixing of its elements on one kind of site, as in a solid solution, would usually lower the conductivity, and greatly if their masses differ widely.", "The conductivity is a mean over directions, for the perfect lattice as it is at 0 K, whether or not that survives to this temperature.", "The force constants were fitted to the forces in 70 randomly displaced supercells, with Born charges found by perturbation theory with PBEsol+U, on the crystal as relaxed in that, with a U of 3.5 eV on Fe.", "The forces are those of the antiferromagnetic state that was calculated, at 0 K. Heat that the spins carry is left out, and so is their scattering of phonons. That scattering would lower the lattice's part, above all where the spins are disordered. In our test at 300 K, MnF₂, MnO and MnTe, and NiO and Fe₂O₃ with a U, came out at 0.7 to 1.4 times their measured conductivities, but Cr₂O₃ at 3.4 times.", "The strongest bonds set the cubic forces' share, which says little of a loosely held atom.", "The carriers' medians are weighted by the heat that each mode carries, and that of the free path needn't be the product of the other two. These medians follow whichever modes still carry the heat, so more scattering can raise them.", "Branches are counted from the lowest at each wavevector.", "The phonons' mesh has 350 wavevectors, and a listed mode's share of the heat is that of all its equivalent wavevectors together. The modes nearest Γ also stand for the longer waves that the mesh misses, so their shares, and those of the lowest frequencies, depend on the mesh.", "Tunnelling between branches is in the conductivity, and is left out of the shares of the heat and of the medians.", "An element's sites are numbered in the order in which the structure lists them.", "The heat capacity and the diffusivity too are the vibrations' alone.", "Wavevectors q are in the reciprocal axes of the conventional cell.", "The remaining notes are on the crystal's structure and ground state.", "In our tests on oxides, the gap in r²SCAN with a U missed measured ones by 0.5 eV on average, and was about as often too wide as too narrow.", "r²SCAN+U can choose the wrong magnetic order, or give one to a crystal that really has none."], "caution": "The crystal's structure or ground state is in some doubt; see the notes after the results.", "structure": {"cell": {"a": 9.68, "b": 8.848, "c": 5.223, "beta": 102.96}, "sites": [["Li", "4e", 0, 0.2361, 0.25], ["Fe", "4e", 0, 0.6019, 0.25], ["Ge", "8f", 0.2009, 0.0921, 0.7812], ["O", "8f", 0.1124, 0.4183, 0.1263], ["O", "8f", 0.1226, 0.2534, 0.63], ["O", "8f", 0.1402, 0.0639, 0.0735]], "relaxed_in": "r²SCAN+U (U = 2.5 eV on Fe)", "starting_structure": "a calculated one from the Materials Project"}, "values": {"conductivity_W_per_m_K": 6.0, "conductivity_by_axis_W_per_m_K": {"a": 4.7, "b": 4.8, "c": 7.7}, "principal_conductivities_W_per_m_K": [4.4, 4.8, 8.7], "isotopically_pure_conductivity_W_per_m_K": 6.0, "conductivity_in_100_nm_grains_W_per_m_K": 4.2, "conductivity_by_axis_within_one_100_nm_grain_W_per_m_K": {"a": 3.2, "b": 3.1, "c": 5.8}, "frequency_below_which_heat_is_carried_in_100_nm_grains_cm-1": {"50%": 81, "90%": 203}, "percent_of_heat_by_the_lowest_three_branches_in_100_nm_grains": 71, "lattice_thermal_diffusivity_mm2_per_s": 2.2, "isochoric_heat_capacity_MJ_per_m3_K": 2.77, "heat_carriers": {"median_free_path_nm": 35, "median_speed_km_per_s": 3.3, "median_lifetime_ps": 9.1, "percent_of_heat_capacity_that_carries_half_the_heat": 0.69}, "frequency_below_which_heat_is_carried_cm-1": {"50%": 66, "90%": 163}, "percent_of_heat_by_frequency_cm-1": {"0 to 50": 31, "50 to 75": 26, "75 to 100": 20, "100 to 125": 9, "125 to 150": 2, "150 to 175": 2, "175 to 200": 2, "200 to 225": 1, "225 to 250": 1, "over 250": 5}, "percent_of_heat_by_branch": {"1": 21, "2": 35, "3": 23, "4": 6, "5": 2, "6": 1, "7 to 60": 12}, "modes_that_carry_the_most_heat": [{"branch": 2, "at": "q = (0, 1/5, 0)", "equivalent_wavevectors": 2, "frequency_cm-1": 33, "speed_km_per_s": 4.3, "lifetime_ps": 61, "percent_of_heat": 3.8}, {"branch": 2, "at": "q = (0, 0, 1/7)", "equivalent_wavevectors": 2, "frequency_cm-1": 36, "speed_km_per_s": 3.9, "lifetime_ps": 55, "percent_of_heat": 3.7}, {"branch": 3, "at": "q = (1/5, 0, 0)", "equivalent_wavevectors": 2, "frequency_cm-1": 48, "speed_km_per_s": 6.6, "lifetime_ps": 24, "percent_of_heat": 3.2}, {"branch": 2, "at": "q = (1/5, 1/5, 0)", "equivalent_wavevectors": 4, "frequency_cm-1": 36, "speed_km_per_s": 3.3, "lifetime_ps": 48, "percent_of_heat": 3.0}, {"branch": 3, "at": "q = (0, 1/5, 0)", "equivalent_wavevectors": 2, "frequency_cm-1": 46, "speed_km_per_s": 5.9, "lifetime_ps": 22, "percent_of_heat": 2.6}, {"branch": 3, "at": "q = (1/5, 1/5, 0)", "equivalent_wavevectors": 4, "frequency_cm-1": 67, "speed_km_per_s": 6.0, "lifetime_ps": 10, "percent_of_heat": 2.2}, {"branch": 2, "at": "q = (1/5, 0, 0)", "equivalent_wavevectors": 2, "frequency_cm-1": 25, "speed_km_per_s": 3.9, "lifetime_ps": 43, "percent_of_heat": 2.0}, {"branch": 3, "at": "q = (0, 1/5, 1/7)", "equivalent_wavevectors": 4, "frequency_cm-1": 77, "speed_km_per_s": 5.7, "lifetime_ps": 9.2, "percent_of_heat": 1.9}], "heat_capacity_weighted_anharmonic_linewidth_percent_of_frequency": 2.5, "cubic_forces_at_classical_thermal_displacements_percent_of_harmonic": 16, "four_phonon_percent_of_heat_carrying_phonons_scattering": 10, "tunnelling_percent_of_conductivity": 8}, "ground_state": {"method": "r²SCAN+U", "program": "dft", "energy_above_hull_meV_per_atom": 13, "magnetic_order": "antiferromagnetic"}, "notes_on_the_results": {"notes": ["The direction of the lowest principal value lies 15° from a.", "The conductivity would be 12% higher without four-phonon scattering, and 1% lower in the relaxation-time approximation.", "Our own correction for the longest sound waves, which phono3py's mesh samples poorly, gives 15% of the conductivity.", "The grains' walls are taken to scatter every phonon. The conductivity in grains includes 0.47 W/(m K) of tunnelling, which was calculated again with the walls' scattering added to the modes' widths. The values by axis within one grain include tunnelling.", "Tunnelling isn't calculated again for the mean values without four-phonon scattering and with one isotope of each element, but is held at 0.47 W/(m K).", "By the fitted force constants, the lowest optical mode at Γ is 86 cm⁻¹, moving the atoms mostly along c, with 73% of its kinetic energy on Ge and 26% on O (21% on O3); and the lowest mode of the waves that double the cell, at q = (1/2, 1/2, 0), is 53 cm⁻¹, moving the atoms mostly along c, with 59% of its kinetic energy on Ge, 29% on O (16% on O3) and 10% on Fe. A mode can be low because its atoms are heavy, so these shares needn't show which atom is held most loosely.", "A separate calculation of its harmonic spectrum, by frozen waves, found no imaginary mode at its own wavevectors.", "The remaining notes are on the crystal's structure and ground state.", "Another structure of this formula, a measured one (COD 9013617) in space group P2_1/c, lies 5 meV per atom below the crystal."]}, "run_times": {"this_property": ["Drawing of randomly displaced supercells: 3 s on 4 vCPUs (AMD EPYC).", "r²SCAN+U single point, 74 runs (spin-polarised): from 11 s (100 atoms, 2 k-points) to 43 s (100 atoms, 2×2×2 k-mesh) on 16 vCPUs (AMD EPYC), summing to 27 min.", "PBEsol+U single point (20 atoms, 48 k-points, spin-polarised): 19 s on 4 vCPUs (AMD EPYC).", "PBEsol+U single point (20 atoms, 196 k-points, spin-polarised): 18 s on 16 vCPUs (AMD EPYC).", "PBEsol+U relaxation (20 atoms, 48 k-points, spin-polarised, 7 steps): 21 s on 16 vCPUs (AMD EPYC).", "PBEsol+U single point with band energies, 2 runs (20 atoms, 196 k-points, spin-polarised): 12 s (bands at 10 k-points) and 38 s (bands at 90 k-points) on 16 vCPUs (AMD EPYC).", "PBEsol+U DFPT permittivity and Born charges with their ground state (20 atoms, 75 k-points, further k-points of its own for the field's response, spin-polarised): 59 s on 16 vCPUs (AMD EPYC).", "phono3py and FourPhonon, phonon Boltzmann transport with three-phonon scattering and randomly sampled four-phonon processes, after a fit of force constants to given forces (20 atoms, 350 three-phonon q-points): 5.5 min on 16 vCPUs (AMD EPYC).", "Together these used 9.4 vCPU-hours."]}}